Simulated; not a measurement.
{"formula": "GaN", "space_group": "F-43m", "property": "relaxed structure and formation energy", "method": {"name": "r²SCAN", "program": "our DFT code", "known_error": "On compounds other than oxides and halides in our tests, it missed measured formation enthalpies by 0.06 eV per atom and volumes by 1.6% on average. Its competing phases and elements may have used one too. Put on one zero, their energies agreed within 0.13 meV per atom in nine of ten, but about one magnetic run in fifty ended in another state."}, "notes": ["A learned potential took the relaxation's first steps, and DFT finished it. No distortion of lower symmetry was looked for, except any that an order of spins or orbitals brings, so the crystal may be unstable against one.", "The hull is built from a list of measured and predicted phases of these elements, in the same method. Most of those were relaxed by a learned potential and then loosely by DFT, which in a few left the potential's cell as it was.", "The formation energy is relative to α-Ga and N₂ molecules.", "The relaxed crystal is itself among the listed phases, one from the Materials Project.", "The gap in r²SCAN is typically 20 to 30% too narrow, by our tests."], "values": {"formation_energy_eV_per_atom": -0.646, "energy_above_hull_meV_per_atom": 7, "cohesive_energy_eV_per_atom": 4.46, "band_gap_eV": 2.17, "gap_is_direct": true, "least_direct_gap_eV": 2.17, "density_g_per_cm3": 6.11, "volume_Å3_per_atom": 11.37, "magnetic_order": "none", "dimensions_of_bonding": 3, "is_polar": false, "nearest_neighbours_Å": {"Ga–N": 1.95}, "neighbours": {"Ga": "4 N at 1.95 Å [GaN₄ tetrahedron]", "N": "4 Ga at 1.95 Å"}, "shortest_distances_of_other_pairs_Å": {"Ga–Ga": 3.18}, "lowest_mixture_of_other_formulas": [{"formula": "N2", "space_group": "Pa-3", "share_of_atoms": 0.5, "formation_energy_eV_per_atom": -0.016, "structure_is_from": "the Materials Project"}, {"formula": "Ga", "share_of_atoms": 0.5}], "energy_above_that_mixture_meV_per_atom": -638}, "measured": ["Measured: band gap 3.3 eV (cubic).", "Measured: band gap 3.3 eV (zincblende, 0 K, direct).", "Measured: band gap 3.23 eV (cubic, 300 K).", "Measured: band gap 3.27 eV (zincblende, direct).", "Measured: band gap 3.3 eV (zincblende, direct).", "Measured on GaN (wurtzite, P63mc): cohesive energy 4.53 eV per atom.", "Measured on GaN (wurtzite, P63mc): cohesive energy 4.48 eV per atom.", "Measured on GaN (P63mc): cohesive energy 4.48 eV per atom (printed per chemical bond, four bonds per atom pair).", "Measured: density 6.095 g/cm³ (zincblende).", "Measured on GaN (P63mc): formation enthalpy -160 kJ/mol.", "Measured on GaN (P63mc): formation enthalpy -37.7 kcal/mol (standard heat of formation extracted from N2 equilibrium pressure curve, equilibrium N2 pressure).", "Measured on GaN (P63mc): formation enthalpy -100 kJ/mol.", "Measured on GaN (P63mc): volume 11.52 Å³/atom (diffraction)."], "structure": {"cell": {"a": 4.498}, "sites": [["Ga", "4a", 0, 0, 0], ["N", "4c", 0.25, 0.25, 0.25]], "relaxed_in": "r²SCAN", "before_relaxation": {"source": "a calculated one from the Open Quantum Materials Database", "space_group": "F-43m", "cell": {"a": 4.516}, "sites": [["Ga", "4a", 0, 0, 0], ["N", "4c", 0.25, 0.25, 0.25]]}}, "repeats": [{"of": "relaxation and ground state", "report": ["VASP relaxed GaN again in r²SCAN, from our DFT code's structure but with its own starting spins, with VASP's own PAW files and energies of the elements. Our DFT code's values are in brackets.", "It has space group F-43m, with a = 4.504 Å (4.498 Å).", "Formation energy: −0.625 eV per atom (−0.646).", "Volume: 11.42 Å³ per atom (11.37).", "Gap: 2.13 eV (2.17)."], "run_times": {"this_calculation": ["The learned potential PET-OMat, finite-difference Hessian to precondition DFT's relaxation (2 atoms): 9 s on 4 vCPUs (AMD EPYC)."]}}], "notes_on_the_results": {"notes": ["The crystal lies 7 meV per atom above another structure of this formula, one from the Materials Project in space group P6_3mc. That structure has a formation energy of −0.653 eV per atom and 11.4 Å³ per atom, and is listed with 4 atoms in its primitive cell. On its own mesh of k-points, that structure's gap is 2.4 eV in r²SCAN.", "No moments survive from a start with parallel spins.", "The band gap is direct, at Γ."]}, "run_times": {"relaxation_and_ground_state": ["Our DFT code, r²SCAN single point, 2 runs (2 atoms): 3 s (7×7×7 k-mesh, spin-polarised) and 3 s (12×12×12 k-mesh) on 4 vCPUs.", "Our DFT code, r²SCAN relaxation (2 atoms, 7×7×7 k-mesh, 2 steps): 4 s on 4 vCPUs (Intel Xeon Platinum 8488C).", "Our DFT code, r²SCAN single point with band energies, 2 runs (2 atoms, 7×7×7 k-mesh): 3 s (bands at 96 k-points) and 3 s (bands at 2 k-points) on 4 vCPUs (AMD EPYC 9R45).", "Together these used 64 vCPU-seconds."]}}